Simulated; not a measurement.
{"formula": "ZnGa3Al3", "space_group": "P6_3/m", "property": "relaxed structure and formation energy", "method": {"name": "r²SCAN", "program": "dft", "known_error": "On alloys and other crystals with few anions or none in our tests, it missed measured formation enthalpies by 0.05 eV per atom and volumes by 1.5% on average. Its competing phases and elements may have used any of our builds. Put on one zero, their energies agreed within 0.13 meV per atom in nine of ten, but about one magnetic run in fifty ended in another state."}, "notes": ["A learned potential took the relaxation's first steps, and DFT finished it. No distortion of lower symmetry was looked for, except any that an order of spins or orbitals brings, so the crystal may be unstable against one.", "The hull is built from a list of measured and predicted phases of these elements, in the same method. Most of those were relaxed by a learned potential and then loosely by DFT, which in a few left the potential's cell as it was.", "The states at the Fermi level are averaged over about 0.1 eV.", "The formation energy is relative to hcp Zn, α-Ga and fcc Al.", "Our list of phases has no other structure of this formula, so none was compared."], "values": {"formation_energy_eV_per_atom": 0.137, "energy_above_hull_meV_per_atom": 137, "cohesive_energy_eV_per_atom": 2.83, "band_gap_eV": 0.0, "states_at_fermi_level_per_eV_per_atom": 0.37, "unenhanced_sommerfeld_coefficient_mJ_per_K2_per_mol_of_atoms": 0.86, "density_g_per_cm3": 5.09, "volume_Å3_per_atom": 16.56, "magnetic_order": "none", "dimensions_of_bonding": 3, "is_polar": false, "nearest_neighbours_Å": {"Ga–Al": 2.76, "Zn–Ga": 2.78}, "neighbours": {"Zn": "3 Ga at 2.78 Å and 9 Al (3 at 2.81 and 6 at 2.91 Å) [anticuboctahedron]", "Ga": "5 Al (1 at 2.76, 2 at 2.83 and 2 at 2.88 Å), 1 Zn at 2.78 Å and 6 Ga (2 at 2.91 and 4 at 2.94 Å) [anticuboctahedron]", "Al": "5 Ga (1 at 2.76, 2 at 2.83 and 2 at 2.88 Å), 3 Zn (1 at 2.81 and 2 at 2.91 Å) and 4 Al (2 at 2.82 and 2 at 2.90 Å) [anticuboctahedron]"}, "lowest_mixture_of_other_formulas": [{"formula": "Al", "share_of_atoms": 0.429}, {"formula": "Ga", "share_of_atoms": 0.429}, {"formula": "Zn", "share_of_atoms": 0.143}], "energy_above_that_mixture_meV_per_atom": 137}, "structure": {"cell": {"a": 7.456, "c": 4.816}, "sites": [["Zn", "2c", "1/3", "2/3", 0.25], ["Ga", "6h", 0.0485, 0.2454, 0.25], ["Al", "6h", 0.4775, 0.3827, 0.25]], "relaxed_in": "r²SCAN", "before_relaxation": {"source": "a calculated one from the Alexandria database", "space_group": "P6_3/m", "cell": {"a": 7.51, "c": 5.002}, "sites": [["Zn", "2c", "1/3", "2/3", 0.25], ["Ga", "6h", 0.0493, 0.2431, 0.25], ["Al", "6h", 0.4782, 0.384, 0.25]]}}, "notes_on_the_results": {"notes": ["No moments survive from a start with parallel spins."]}, "run_times": {"relaxation_and_ground_state": ["The learned potential PET-MAD, first guess at the structure, which DFT may not use (14 atoms): 13 s on 4 vCPUs (Intel Xeon).", "r²SCAN single point, 3 runs (14 atoms): from 8 s (200 k-points, light settings) to 13 s (200 k-points, spin-polarised, light settings) on 4 vCPUs (AMD EPYC), summing to 30 s.", "r²SCAN single point (14 atoms, 539 k-points): 8 s on 16 vCPUs (AMD EPYC).", "r²SCAN relaxation, 2 runs (14 atoms): 6 s (200 k-points, 5 steps) and 12 s (539 k-points, 6 steps) on 16 vCPUs (AMD EPYC).", "r²SCAN single point with band energies (14 atoms, 216 k-points, bands at 128 k-points): 10 s on 16 vCPUs (AMD EPYC).", "Together these used 12 vCPU-minutes."]}}